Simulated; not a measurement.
{"formula": "Ca5P8", "space_group": "C2/m", "property": "orbital make-up of the electronic states", "method": {"name": "r²SCAN, with Löwdin's projections of the states", "program": "our DFT code", "known_error": "In our tests on 61 crystals, our DFT code and VASP agreed within 0.05 eV on a centre and 1 point on a share nine times in ten, but another choice of orbitals often changes a share by 10 to 60% of itself, and typically moves a centre by 0.1 eV, or by 0.3 for an early metal's d and 0.7 for a metal's p."}, "notes": ["Our DFT code projects the states on free atoms' orbitals, made orthogonal by Löwdin's method, and our own script averages over energy, so counts and shares are approximate.", "A shell's centre is the mean energy of the middle 80% of its filled states, over all its element's atoms, and its marks are the means around their 10% and 90% points. Its count includes its share of the bonds, so a formally empty shell has one too.", "Energies are from the valence-band top, and states are counted down to −17 eV. A shell may have gaps between its marks, so its centre is a mean and needn't be a level. Weight in a distant band can pull a mark far out, and the centre too.", "The shares of the highest filled and the lowest empty state are means over any states that are degenerate with them. Those within 0.3 eV can differ, since a flatter band nearby can outweigh that state.", "The rest of the states lies in shells that aren't named, such as most elements' outer s, or in no orbital, as between the atoms. Most metals' empty p shells aren't projected on, so their neighbours' counts and shares take in part of that weight.", "The empty d shell of Ca is projected on for the shares, and not for the counts.", "The d shell of Ca is wide enough to take in part of the neighbours' states, so its weight in the filled states can be too high.", "The remaining notes are on the crystal's structure and ground state.", "The gap in r²SCAN is typically 20 to 30% too narrow, by our tests."], "structure": {"cell": {"a": 6.911, "b": 11.9, "c": 7.487, "beta": 108.19}, "sites": [["Ca", "2a", 0, 0, 0], ["Ca", "4g", 0, 0.3251, 0], ["Ca", "4h", 0, 0.1654, 0.5], ["P", "4i", 0.2784, 0, 0.7422], ["P", "4i", 0.4474, 0, 0.3367], ["P", "8j", 0.2315, 0.3476, 0.7401]], "relaxed_in": "r²SCAN", "starting_structure": "a calculated one from the Materials Project"}, "values": {"filled_shells": {"P 3p": {"electrons_per_atom": 4.1, "centre_eV": -2.3, "lower_mark_eV": -7.2, "upper_mark_eV": -0.5}}, "shares_within_0.3_eV_of_the_valence_band_top_percent": {"P 3p": 83, "Ca 3d": 15, "the rest": 2}, "shares_within_0.3_eV_of_the_conduction_band_bottom_percent": {"Ca 3d": 53, "P 3p": 28, "the rest": 19}, "shares_of_the_highest_filled_state_percent": {"P 3p": 89, "Ca 3d": 10, "the rest": 2}, "shares_of_the_lowest_empty_state_percent": {"Ca 3d": 54, "P 3p": 26, "the rest": 20}}, "ground_state": {"method": "r²SCAN", "program": "our DFT code", "energy_above_hull_meV_per_atom": 0, "magnetic_order": "none"}, "run_times": {"this_property": ["Our DFT code, r²SCAN single point with density of states, 2 runs (13 atoms, 100 k-points, 800-point k-mesh for the density of states): 36 to 37 s each on 16 vCPUs (AMD EPYC).", "Of these, the runs added for the analysis of the shells used 9.9 vCPU-minutes.", "Of these, the runs added for the analysis of the band edges used 9.6 vCPU-minutes."]}}